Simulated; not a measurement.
{"formula": "Cu2CdSnSe4", "space_group": "I-42m", "property": "relaxed structure and ground state", "method": {"name": "r²SCAN0", "program": "dft", "in_general": "The crystal is relaxed with density functional theory in a plane-wave PAW code, using r²SCAN0, a hybrid of r²SCAN with a quarter of exact exchange, with spin. DFT starts from a learned potential's guess (PET-MAD or PET-OMat) where that lies near the starting structure, and from the starting structure too where the guess goes far. A few collinear magnetic orders are tried wherever a moment survives, and the relaxation keeps the starting symmetry unless such an order lowers it. All this is at 0 K, for perfectly ordered crystals, without zero-point energy, spin–orbit coupling, a Hubbard U or long-range dispersion forces. Here r²SCAN relaxes each crystal first and searches its magnetic orders. r²SCAN0 then relaxes it again on a coarser k-mesh, and its energy is corrected to the usual mesh by the change that r²SCAN shows between the two. In HSE06, where we tested it, that leaves an error of about 2 meV per atom in an insulator, and up to 20 in a metal. Where both functionals give a crystal no moments and a gap of over 0.15 eV, and r²SCAN shows that the coarser mesh displaces its structure, that is corrected in the same way."}, "values": {"volume_Å3_per_atom": 24.42, "density_g_per_cm3": 5.73, "formation_energy_eV_per_atom": -0.57, "band_gap_eV": 1.58, "least_direct_gap_eV": 1.58, "magnetic_order": "none"}, "structure": {"cell": {"a": 5.847, "c": 11.428}, "sites": [["Cu", "4d", 0, 0.5, 0.25], ["Cd", "2a", 0, 0, 0], ["Sn", "2b", 0, 0, 0.5], ["Se", "8i", 0.2418, 0.2418, 0.3629]], "relaxed_in": "r²SCAN0", "starting_structure": "a measured one from the Crystallography Open Database", "before_relaxation": {"space_group": "I-42m", "cell": {"a": 5.834, "c": 11.404}, "sites": [["Cu", "4d", 0, 0.5, 0.25], ["Cd", "2a", 0, 0, 0], ["Sn", "2b", 0, 0, 0.5], ["Se", "8i", 0.2379, 0.2379, 0.3624]]}}, "measured": ["Measured at an unlisted temperature: a = 5.834 Å and c = 11.404 Å (Olekseyuk et al., Journal of Alloys and Compounds 340, 141, 2002; COD 1531985). The relaxed volume is 0.7% larger. In the measured cell, the relaxed fractional coordinates put every atom within 0.04 Å of its measured place."], "notes_on_the_results": {"notes": ["Relaxed Cu₂CdSnSe₄: space group I-42m, 8 atoms in the primitive cell, 24.42 Å³ per atom, 5.73 g/cm³", "Neighbours: Cu has 4 Se at 2.44 Å [CuSe₄ tetrahedron, angles 106 to 116°]. Cd has 4 Se at 2.65 Å [CdSe₄ tetrahedron]. Sn has 4 Se at 2.54 Å [SnSe₄ tetrahedron, angles 104 to 112°]. Se has 2 Cu at 2.44 Å, 1 Sn at 2.54 Å and 1 Cd at 2.65 Å.", "Formation energy: −0.570 eV per atom, from fcc Cu (space group Fm-3m), hcp Cd (space group P6_3/mmc), grey Sn (space group Fd-3m) and trigonal Se (space group P3_121).", "Magnetism: no moments. No lower state with moments came from a search in r²SCAN, or from a start with high spins in r²SCAN0.", "r²SCAN had relaxed the crystal to 24.55 Å³ per atom.", "Band gap (r²SCAN0): 1.58 eV, direct, at Γ. On this structure r²SCAN's gap is 0.05 eV, and direct."]}, "run_times": {"this_calculation": ["r²SCAN single point, 7 runs (8 atoms): from 7 s (75 k-points) to 22 s (432 k-points) on 4 vCPUs, summing to 1.9 min.", "r²SCAN relaxation (8 atoms, 200 k-points, 4 steps): 31 s on 4 vCPUs (Intel Xeon).", "r²SCAN0 single point, 3 runs (8 atoms, 75 k-points): from 31 s to 55 s (spin-polarised) on 16 vCPUs (AMD EPYC), summing to 2.0 min.", "r²SCAN0 single point, 2 runs (8 atoms, 75 k-points): 47 s and 2.8 min (spin-polarised) on 16 vCPUs.", "PBEsol+U single point (8 atoms, 16 k-points, spin-polarised): 6 s on 4 vCPUs (Intel Xeon).", "r²SCAN0 relaxation (8 atoms, 75 k-points, 5 steps): 67 s on 16 vCPUs (AMD EPYC).", "r²SCAN single point with band energies, 3 runs (8 atoms, 245 k-points): from 11 s (bands at 3 k-points) to 26 s (bands at 105 k-points) on 4 vCPUs (AMD EPYC), summing to 48 s.", "r²SCAN0 single point with band energies (8 atoms, 75 k-points, bands at 1 k-point): 27 s on 16 vCPUs (AMD EPYC).", "Together these used 2.1 vCPU-hours."]}}